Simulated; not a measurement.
{"material": "Sr(111) on YB-ended YB₂(11−21) (aluminium diboride structure)", "family": "metal films on borides", "design": {"metal": "Sr(111)", "substrate": "YB2(11-21):YB"}, "interface": "Sr(111) on YB-ended YB₂(11−21) (aluminium diboride structure)", "metal_structure": "fcc", "model": "A clean film on a clean face, at 0 K. It is strained to a common cell with at least six of its atoms to a layer, and never to a smaller one or a multiple of that, even where the two lattices match, so it usually meets the face at many different sites. The work of adhesion is the work to part them, or twice the metal's surface energy if that is less. The contact angle follows from it by the Young–Dupré equation.", "method": "r²SCAN+rVV10 with PAW at 450 eV, in the DFT code. The learned potential PET-MAD searched for the face's reconstruction and the film's placing, and DFT relaxed the lowest that it found, with the ceramic's lower half held and the film's outer layers rigid. There is no dipole correction. Each material's crystal and surface energy, and an insulator's band edges, were calculated once beforehand, and aren't among this design's timed runs.", "check_against_measurements": {"summary": "The work of adhesion was compared with published wetting, mostly read at second hand (Samsonov 1973, Passerone 2006 and 2007, and others). Nearly all is of liquid drops, whose works were divided by 0.78, the median ratio of the liquids' measured tensions to the calculated surface energies. On 18 pairs, changes were 1.21 J/m² off, against 1.36 for predicting none. All 18 were calculated to wet fully, though 13 were measured at over 90°, perhaps on oxidised faces. Each value is then twice the metal's surface energy, whatever the substrate. With one disputed pair, Cu on TiB₂, the method is no better than predicting no change. The height is unchecked. Those pairs are all on TiB₂, ZrB₂ and HfB₂, so the other borides are unchecked, as are films of Sb, Bi and compounds.", "properties": {"work of adhesion": {"bar": "missed, with an error in a change of 1.21 J/m² where at most 0.45 was allowed, and 55% of signs right where 80% were needed", "least_change_taken_as_resolved": "1.3 J/m²"}}}, "known_limit": "The work to part is the strained film's, while the metal's surface energy is the unstrained one. The contact angle, the cap on the work of adhesion and any interface energy therefore mix the two, and may be biased where the strain changes the film's area by over 5%, as it does in this cell. The size of that bias wasn't calculated.", "warnings": ["This face's ending names its highest atoms, or an ionic crystal's highest cation, which needn't make up its whole outer plane."], "caution": "Some of these results are doubtful; see the notes after them.", "work_of_adhesion_J_per_m2": 0.86, "work_to_part_J_per_m2": 1.82, "work_to_part_before_sides_relax_J_per_m2": 2.48, "work_to_part_by_PET_MAD_J_per_m2": 1.52, "given_back_as_sides_relax_J_per_m2": {"film": 0.26, "ceramic": 0.4}, "contact_angle_degrees": 0, "metal_surface_energy_J_per_m2": 0.43, "ceramic_surface_energy_mean_of_both_faces_J_per_m2": 2.2, "first_layer_above_highest_ceramic_atom_angstrom": 1.98, "first_layer_to_nearest_ceramic_atom": {"Sr–Y": {"least_angstrom": 3.35, "mean_angstrom": 3.7, "film_atoms": 8, "film_atoms_near_the_least": 5, "near_means_within_angstrom": 0.35}, "Sr–B": {"least_angstrom": 2.68, "mean_angstrom": 2.81, "film_atoms": 8, "film_atoms_near_the_least": 8, "near_means_within_angstrom": 0.35}}, "in_the_top_angstrom_of_a_cell_of_the_bare_face": "2 B and 1 Y", "area_angstrom2": 119.7, "film_principal_strains": [-0.0222, -0.0399], "angle_as_laid_between_film_shortest_in_plane_bond_and_face_shortest_repeat_degrees": 25.3, "k_mesh": [3, 2, 1], "crystals": ["YB₂ is indexed in P6/mmm, with a = 3.294 Å, c = 3.857 Å, as DFT relaxed it. It started from the Crystallography Open Database's entry 1510853, which PET-MAD relaxed first."], "structure_relaxed_by_PET_MAD": {"cell_angstrom": [[-6.936, -4.718, 0.0], [4.556, -14.154, 0.0], [0.0, 0.0, 32.29]], "elements": ["Y", "Y", "Y", "Y", "Y", "B", "B", "B", "B", "B", "B", "B", "B", "B", "B", "Y", "Y", "Y", "Y", "Y", "B", "B", "B", "B", "B", "B", "B", "B", "B", "B", "Y", "Y", "Y", "Y", "Y", "B", "B", "B", "B", "B", "B", "B", "B", "B", "B", "Y", "Y", "Y", "Y", "Y", "B", "B", "B", "B", "B", "B", "B", "B", "B", "B", "Y", "Y", "Y", "Y", "Y", "B", "B", "B", "B", "B", "B", "B", "B", "B", "B", "Y", "Y", "Y", "Y", "Y", "B", "B", "B", "B", "B", "B", "B", "B", "B", "B", "Sr", "Sr", "Sr", "Sr", "Sr", "Sr", "Sr", "Sr", "Sr", "Sr", "Sr", "Sr", "Sr", "Sr", "Sr", "Sr", "Sr", "Sr", "Sr", "Sr", "Sr", "Sr", "Sr", "Sr", "Sr", "Sr", "Sr", "Sr", "Sr", "Sr", "Sr", "Sr"], "positions_angstrom": [[-1.75, -11.547, 5.5], [0.113, -6.829, 5.5], [-4.96, -6.829, 5.5], [-3.097, -2.111, 5.5], [3.322, -11.547, 5.5], [-1.946, -14.092, 6.445], [-0.083, -9.374, 6.445], [-5.156, -9.374, 6.445], [-3.293, -4.656, 6.445], [3.126, -14.092, 6.445], [-4.195, -10.784, 6.446], [-2.332, -6.066, 6.446], [-0.469, -1.348, 6.446], [-0.985, -15.502, 6.446], [0.878, -10.784, 6.446], [2.409, -8.715, 6.98], [-2.663, -8.715, 6.98], [-0.8, -3.997, 6.98], [-5.873, -3.997, 6.98], [0.546, -13.433, 6.98], [-1.994, -12.85, 7.788], [-0.131, -8.132, 7.788], [-5.203, -8.132, 7.788], [-3.34, -3.414, 7.788], [3.079, -12.85, 7.788], [-3.063, -11.283, 7.791], [-1.2, -6.565, 7.791], [-6.272, -6.565, 7.791], [0.147, -16.001, 7.791], [2.01, -11.283, 7.791], [-0.54, -10.711, 8.577], [1.323, -5.993, 8.577], [-3.749, -5.993, 8.577], [2.67, -15.429, 8.577], [-2.403, -15.429, 8.577], [-3.053, -10.128, 9.304], [-1.19, -5.41, 9.304], [-6.262, -5.41, 9.304], [0.157, -14.846, 9.304], [2.02, -10.128, 9.304], [-0.913, -13.274, 9.304], [0.95, -8.556, 9.304], [-4.123, -8.556, 9.304], [-2.26, -3.838, 9.304], [4.159, -13.274, 9.304], [-3.422, -12.691, 10.028], [-1.57, -7.978, 10.048], [0.291, -3.264, 10.047], [-4.782, -3.255, 10.018], [1.64, -12.698, 10.057], [-2.007, -10.55, 10.844], [-0.139, -5.847, 10.845], [-5.222, -5.84, 10.809], [1.203, -15.279, 10.831], [3.076, -10.561, 10.826], [-0.912, -12.112, 10.836], [0.946, -7.406, 10.806], [-4.144, -7.393, 10.807], [-2.274, -2.675, 10.792], [-2.782, -16.843, 10.818], [0.563, -9.999, 11.76], [-4.508, -9.986, 11.713], [-2.651, -5.281, 11.692], [-0.778, -0.553, 11.737], [-1.289, -14.691, 11.703], [-3.832, -14.085, 12.192], [-2.023, -9.311, 12.232], [-0.166, -4.636, 12.262], [-5.182, -4.632, 12.175], [1.22, -14.082, 12.272], [-4.701, -13.274, 13.522], [-2.985, -8.554, 13.606], [-1.223, -3.891, 13.538], [-1.487, -18.021, 13.575], [0.306, -13.244, 13.629], [-2.208, -11.974, 13.266], [-0.254, -7.348, 13.238], [-5.494, -7.266, 13.224], [-3.596, -2.58, 13.146], [2.907, -11.999, 13.229], [0.146, -12.593, 12.133], [2.016, -7.885, 12.067], [-3.104, -7.853, 12.111], [-1.223, -3.144, 12.088], [-1.707, -17.313, 12.104], [-1.692, -9.576, 13.904], [-0.099, -4.966, 14.023], [-4.727, -4.908, 13.804], [1.475, -14.382, 13.998], [-3.44, -14.305, 13.869], [-7.348, -28.419, 15.852], [-4.828, -25.019, 15.432], [-6.927, -32.382, 16.27], [-3.636, -29.14, 16.46], [-0.569, -31.742, 16.399], [-3.577, -33.841, 15.57], [-3.982, -21.272, 15.879], [-8.023, -23.462, 16.3], [-8.95, -25.919, 19.683], [-5.478, -23.53, 19.718], [-1.798, -25.407, 19.574], [-5.291, -27.634, 19.824], [-1.424, -29.433, 19.919], [-4.816, -31.752, 19.707], [-1.209, -33.635, 19.831], [-4.716, -35.862, 19.758], [-3.387, -19.186, 23.288], [-6.855, -21.545, 23.288], [-3.115, -23.314, 23.288], [-6.583, -25.673, 23.288], [-2.843, -27.443, 23.288], [-6.311, -29.802, 23.288], [-2.571, -31.571, 23.288], [-6.039, -33.93, 23.288], [-7.648, -27.836, 26.79], [-4.18, -25.477, 26.79], [-7.376, -31.964, 26.79], [-3.908, -29.605, 26.79], [-0.169, -31.374, 26.79], [-3.636, -33.733, 26.79], [-4.453, -21.349, 26.79], [-7.92, -23.708, 26.79]]}, "structure_relaxed_by_DFT": {"cell_angstrom": [[-6.936, -4.718, 0.0], [4.556, -14.154, 0.0], [0.0, 0.0, 32.29]], "elements": ["Y", "Y", "Y", "Y", "Y", "B", "B", "B", "B", "B", "B", "B", "B", "B", "B", "Y", "Y", "Y", "Y", "Y", "B", "B", "B", "B", "B", "B", "B", "B", "B", "B", "Y", "Y", "Y", "Y", "Y", "B", "B", "B", "B", "B", "B", "B", "B", "B", "B", "Y", "Y", "Y", "Y", "Y", "B", "B", "B", "B", "B", "B", "B", "B", "B", "B", "Y", "Y", "Y", "Y", "Y", "B", "B", "B", "B", "B", "B", "B", "B", "B", "B", "Y", "Y", "Y", "Y", "Y", "B", "B", "B", "B", "B", "B", "B", "B", "B", "B", "Sr", "Sr", "Sr", "Sr", "Sr", "Sr", "Sr", "Sr", "Sr", "Sr", "Sr", "Sr", "Sr", "Sr", "Sr", "Sr", "Sr", "Sr", "Sr", "Sr", "Sr", "Sr", "Sr", "Sr", "Sr", "Sr", "Sr", "Sr", "Sr", "Sr", "Sr", "Sr"], "positions_angstrom": [[-1.75, -11.547, 5.5], [0.113, -6.829, 5.5], [-4.96, -6.829, 5.5], [-3.097, -2.111, 5.5], [3.322, -11.547, 5.5], [-1.946, -14.092, 6.445], [-0.083, -9.374, 6.445], [-5.156, -9.374, 6.445], [-3.293, -4.656, 6.445], [3.126, -14.092, 6.445], [-4.195, -10.784, 6.446], [-2.332, -6.066, 6.446], [-0.469, -1.348, 6.446], [-0.985, -15.502, 6.446], [0.878, -10.784, 6.446], [2.409, -8.715, 6.98], [-2.663, -8.715, 6.98], [-0.8, -3.997, 6.98], [-5.873, -3.997, 6.98], [0.546, -13.433, 6.98], [-1.994, -12.85, 7.788], [-0.131, -8.132, 7.788], [-5.203, -8.132, 7.788], [-3.34, -3.414, 7.788], [3.079, -12.85, 7.788], [-3.063, -11.283, 7.791], [-1.2, -6.565, 7.791], [-6.272, -6.565, 7.791], [0.147, -16.001, 7.791], [2.01, -11.283, 7.791], [-0.54, -10.711, 8.577], [1.323, -5.993, 8.577], [-3.749, -5.993, 8.577], [2.67, -15.429, 8.577], [-2.403, -15.429, 8.577], [-3.053, -10.128, 9.304], [-1.19, -5.41, 9.304], [-6.262, -5.41, 9.304], [0.157, -14.846, 9.304], [2.02, -10.128, 9.304], [-0.913, -13.274, 9.304], [0.95, -8.556, 9.304], [-4.123, -8.556, 9.304], [-2.26, -3.838, 9.304], [4.159, -13.274, 9.304], [-3.433, -12.698, 10.003], [-1.58, -7.993, 10.02], [0.287, -3.272, 10.017], [-4.796, -3.263, 10.004], [1.636, -12.707, 10.03], [-2.019, -10.558, 10.823], [-0.143, -5.862, 10.818], [-5.222, -5.842, 10.789], [1.198, -15.285, 10.798], [3.073, -10.574, 10.797], [-0.933, -12.13, 10.802], [0.923, -7.417, 10.787], [-4.166, -7.395, 10.774], [-2.286, -2.694, 10.768], [-2.802, -16.85, 10.805], [0.555, -10.008, 11.703], [-4.51, -9.983, 11.706], [-2.644, -5.281, 11.688], [-0.788, -0.554, 11.694], [-1.298, -14.702, 11.694], [-3.845, -14.123, 12.168], [-2.06, -9.347, 12.246], [-0.155, -4.677, 12.225], [-5.194, -4.671, 12.186], [1.207, -14.119, 12.239], [-4.773, -13.386, 13.492], [-3.108, -8.531, 13.503], [-1.197, -3.946, 13.474], [-1.546, -18.098, 13.561], [0.247, -13.316, 13.561], [-2.244, -12.034, 13.186], [-0.299, -7.395, 13.172], [-5.525, -7.261, 13.141], [-3.6, -2.624, 13.07], [2.841, -12.022, 13.17], [0.163, -12.562, 12.111], [2.025, -7.86, 12.076], [-3.082, -7.795, 12.066], [-1.194, -3.112, 12.076], [-1.693, -17.285, 12.124], [-2.042, -9.646, 13.984], [-0.065, -4.985, 13.969], [-4.764, -4.903, 13.855], [1.38, -14.439, 13.957], [-3.454, -14.333, 13.834], [-7.082, -28.597, 15.668], [-4.879, -25.036, 15.38], [-6.843, -32.51, 16.286], [-3.428, -29.372, 16.397], [-0.531, -31.952, 16.392], [-3.596, -34.072, 15.434], [-3.889, -21.366, 15.808], [-8.028, -23.556, 16.38], [-8.954, -25.946, 19.633], [-5.476, -23.561, 19.677], [-1.776, -25.408, 19.438], [-5.278, -27.652, 19.675], [-1.426, -29.476, 19.91], [-4.828, -31.771, 19.674], [-1.235, -33.744, 19.736], [-4.776, -35.893, 19.694], [-3.395, -19.19, 23.23], [-6.863, -21.549, 23.23], [-3.123, -23.318, 23.23], [-6.591, -25.677, 23.23], [-2.851, -27.447, 23.23], [-6.319, -29.806, 23.23], [-2.579, -31.575, 23.23], [-6.047, -33.934, 23.23], [-7.656, -27.84, 26.732], [-4.188, -25.481, 26.732], [-7.384, -31.968, 26.732], [-3.916, -29.609, 26.732], [-0.177, -31.378, 26.732], [-3.644, -33.737, 26.732], [-4.461, -21.352, 26.732], [-7.928, -23.712, 26.732]]}, "work_of_adhesion_is_capped": "The calculated work to part is larger than the metal's own work of cohesion, so the work of adhesion is the latter. The work to part is the interface's, and a margin of under about 0.1 J/m² doesn't settle which would break first.", "notes_on_the_results": {"warnings": ["The first layer's atoms have moved sideways against one another by 0.6 Å in rms, so that layer has turned or rearranged under the rest of the film, and the results are for that structure. In PET-MAD this placing takes 1.52 J/m² to part, against a median of 1.51 for all 16.", "The ceramic's top, from which the height is taken, is at its highest B, and 0.42 Å above the bare face's. Of the atoms in its outer 1 Å, 10 of 10 B have risen by 0.27 to 0.42 Å and 5 of 5 Y have sunk by 0.36 to 0.48 Å."]}, "run_times": ["search of a film's placings with PET-MAD (122 atoms): 204 s on 16 vCPUs (AMD EPYC).", "r²SCAN+rVV10 relaxation of a slab, 5 runs (32 to 122 atoms): 28 to 645 s each on 16 vCPUs (AMD EPYC)."]}